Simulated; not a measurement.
{"formula": "Mg4In7Bi", "space_group": "C2/m", "property": "plasma frequency and Fermi velocity", "method": {"name": "r²SCAN", "program": "The DFT code and BoltzTraP2 26.3.1", "known_error": "In our tests on 28 metals, its plasma frequencies missed the measured ones by 13% in the median and were mostly too high, most of all in the magnets Fe and FeSn, at 1.7 and 2.6 times the measured."}, "notes": ["BoltzTraP2 interpolated the bands from 4591 irreducible k-points. The sums over the Fermi surface are at 300 K, without spin–orbit coupling. The plasma frequency is Drude's, unscreened. All electrons are taken to have one mean free path λ, which isn't calculated. Correlations that make electrons heavier are left out."], "values": {"plasma_frequency_eV": 6.18, "rms_fermi_velocity_1e5_m_per_s": 10.1, "resistivity_times_mean_free_path_1e-16_ohm_m2": 13.5, "lowest_plasma_frequency_eV": 5.34, "highest_plasma_frequency_eV": 6.68, "resistivity_times_mean_free_path_along_best_axis_1e-16_ohm_m2": 11.8, "resistivity_times_mean_free_path_along_worst_axis_1e-16_ohm_m2": 17.6}, "structure": {"cell": {"a": 10.61, "b": 4.388, "c": 14.115, "beta": 114.51}, "sites": [["Mg", "4i", 0.3487, 0, 0.0813], ["Mg", "4i", 0.3565, 0, 0.3207], ["In", "2a", 0, 0, 0], ["In", "4i", 0.0288, 0, 0.2366], ["In", "4i", 0.3042, 0, 0.8454], ["In", "4i", 0.3267, 0, 0.5979], ["Bi", "2c", 0, 0, 0.5]], "relaxed_in": "r²SCAN", "starting_structure": "a calculated one from the Alexandria database"}, "ground_state": {"method": "r²SCAN", "program": "dft", "energy_above_hull_meV_per_atom": 80, "magnetic_order": "none"}, "notes_on_the_results": {"notes": ["The plasma frequency is 6.68 eV at 5° from a, 6.45 along b and 5.34 at 5° from the normal to the ab plane, with a root mean square of 6.18. On their own k-mesh, these sums have 0.36 states per eV and atom at the Fermi level.", "The resistivity times λ is 11.8 × 10⁻¹⁶ Ω m² at 6° from a, 12.4 along b and 17.6 at 6° from the normal to the ab plane, with a harmonic mean of 13.5."]}, "run_times": {"this_property": ["r²SCAN single point with band energies, 11 runs (12 atoms, 144 k-points): from 15 s (bands at 82 k-points) to 2.4 min (bands at 1,531 k-points) on 16 vCPUs, summing to 11 min.", "BoltzTraP2, band interpolation and Boltzmann transport, 4 runs (12 atoms, 9 bands): from 6 s (82 irreducible k-points) to 21 s (1,690 irreducible k-points) on 4 vCPUs (AMD EPYC), summing to 45 s.", "BoltzTraP2, band interpolation and Boltzmann transport (12 atoms, 9 bands, 4,591 irreducible k-points): 48 s on 32 vCPUs (AMD EPYC).", "Together these used 3.4 vCPU-hours."]}}